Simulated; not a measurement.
{"formula": "Ti4Ni2O", "space_group": "Fd-3m", "property": "the elastic constants, and the bulk, shear and Young's moduli", "method": {"name": "small strains, starting from the crystal as relaxed in vdW-DF-cx", "program": "VASP 6.6.1", "run_in": "vdW-DF-cx", "as_run": ["VASP strained the relaxed crystal, in vdW-DF-cx."], "in_general": "The cell is strained slightly along each independent direction, its atoms are relaxed, and the elastic constants are read from the stresses, in the ground state's own method and magnetic order. The moduli are Hill's means for a dense polycrystal at 0 K. They say how a perfect crystal gives at first, and nothing of when it yields or breaks. Our DFT code, VASP or ABINIT gives the forces and stresses, and our own scripts fit the constants to them. Outside our DFT code they also relax the atoms, and they correct VASP's stress for its cutoff."}, "notes": ["VASP strained the relaxed crystal, in vdW-DF-cx."], "structure": {"origin_choice": 2, "cell": {"a": 11.202}, "sites": [["Ti", "16c", 0, 0, 0], ["Ti", "48f", 0.4422, 0.125, 0.125], ["Ni", "32e", 0.2117, 0.2117, 0.2117], ["O", "16d", 0.5, 0.5, 0.5]], "relaxed_in": "vdW-DF-cx", "starting_structure": "a measured one from the Crystallography Open Database"}, "values": {"bulk_modulus_in_GPa": 184, "shear_modulus_in_GPa": 70, "Young's_modulus_in_GPa": 186}, "notes_on_the_results": {"notes": ["Elastic constants in GPa (atoms relaxed under strains of about 2%): C₁₁ = 276, C₁₂ = 138, C₄₄ = 70.5.", "A polycrystal, by Hill's mean: bulk modulus 184 GPa, shear modulus 69.9 GPa, Young's modulus 186 GPa, Poisson's ratio 0.33."]}, "run_times": {"this_calculation": ["The learned potential PET-OMat, finite-difference Hessian to precondition DFT's relaxation, 4 runs (28 atoms): 7 to 10 s each on 4 vCPUs (AMD EPYC), summing to 36 s.", "VASP, vdW-DF-cx relaxation in a fixed cell for the elastic constants, 4 runs (28 atoms, 8×8×8 k-mesh, spin-polarised): from 55 min (4 steps) to 8.8 h (6 steps) on 32 vCPUs, summing to 24 h.", "Together these used 780 vCPU-hours."]}}